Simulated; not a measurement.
{"formula": "C2H10F4MoN2O2", "space_group": "P-1", "property": "orbital make-up of the electronic states", "method": {"name": "r²SCAN+U+rVV10 (U = 2.7 eV on Mo), with Löwdin's projections of the states", "program": "our DFT code", "known_error": "In our tests on eleven compounds of Cr to Ni, VASP's U, which acts on other orbitals than our DFT code's, gave the d states 1 to 9 points more of the valence edge, in one made the lowest empty state another band's, and moved the d states' centre up by up to 0.4 eV and the anion's p down by up to 0.6 in the five where those were compared, while another choice of orbitals often changes a share by 10 to 60% of itself."}, "notes": ["Our DFT code projects the states on free atoms' orbitals, made orthogonal by Löwdin's method, and our own script averages over energy, so counts and shares are approximate.", "A shell's centre is the mean energy of the middle 80% of its filled states, over all its element's atoms, and its marks are the means around their 10% and 90% points. Its count includes its share of the bonds, so a formally empty shell has one too.", "What a shell has below the lowest energy that is counted, as in the 2s bands of N, O and F, is left out, so its count can be short.", "Energies are from the valence-band top, and states are counted down to −12 eV. A shell may have gaps between its marks, so its centre is a mean and needn't be a level. Weight in a distant band can pull a mark far out, and the centre too.", "The U lowers the filled states of the shell that it acts on and raises the empty ones, so these figures depend on its size.", "The shares of the highest filled and the lowest empty state are means over any states that are degenerate with them. Those within 0.3 eV can differ, since a flatter band nearby can outweigh that state.", "The rest of the states lies in shells that aren't named, such as most elements' outer s, or in no orbital, as between the atoms. Most metals' empty p shells aren't projected on, so their neighbours' counts and shares take in part of that weight.", "The remaining notes are on the crystal's structure and ground state.", "In our tests on oxides, the gap in r²SCAN with a U missed measured ones by 0.5 eV on average, and was about as often too wide as too narrow."], "values": {"filled_shells": {"N 2p": {"electrons_per_atom": 4.0, "centre_eV": -5.98, "lower_mark_eV": -8.0, "upper_mark_eV": -2.3}, "H 1s": {"electrons_per_atom": 0.5, "centre_eV": -5.07, "lower_mark_eV": -8.4, "upper_mark_eV": -2.1}, "Mo 4d": {"electrons_per_atom": 3.2, "centre_eV": -3.52, "lower_mark_eV": -4.6, "upper_mark_eV": -1.4}, "C 2p": {"electrons_per_atom": 2.9, "centre_eV": -3.99, "lower_mark_eV": -7.5, "upper_mark_eV": -1.9}, "O 2p": {"electrons_per_atom": 4.6, "centre_eV": -1.39, "lower_mark_eV": -3.7, "upper_mark_eV": -0.1}, "F 2p": {"electrons_per_atom": 5.6, "centre_eV": -2.35, "lower_mark_eV": -4.2, "upper_mark_eV": -1.0}}, "shares_within_0.3_eV_of_the_valence_band_top_percent": {"O 2p": 89, "F 2p": 8, "N 2p": 1, "the rest": 1}, "shares_within_0.3_eV_of_the_conduction_band_bottom_percent": {"Mo 4d": 61, "O 2p": 22, "F 2p": 11, "H 1s": 1, "the rest": 5}, "shares_of_the_highest_filled_state_percent": {"O 2p": 88, "F 2p": 9, "N 2p": 1, "the rest": 1}, "shares_of_the_lowest_empty_state_percent": {"Mo 4d": 64, "O 2p": 19, "F 2p": 12, "H 1s": 1, "the rest": 5}}, "structure": {"cell": {"a": 5.76, "b": 7.662, "c": 8.447, "alpha": 95.13, "beta": 90.33, "gamma": 99.22}, "sites": [["N", "2i", 0.1105, 0.2521, 0.3543], ["N", "2i", 0.2331, 0.5832, 0.8313], ["H", "2i", 0.0234, 0.8844, 0.8622], ["H", "2i", 0.0518, 0.3065, 0.461], ["H", "2i", 0.1475, 0.9732, 0.6902], ["H", "2i", 0.1242, 0.4879, 0.7589], ["H", "2i", 0.1524, 0.6067, 0.9371], ["H", "2i", 0.1991, 0.3539, 0.2948], ["H", "2i", 0.2242, 0.1667, 0.3792], ["H", "2i", 0.3579, 0.7162, 0.6355], ["H", "2i", 0.3867, 0.5357, 0.8551], ["H", "2i", 0.4336, 0.8354, 0.8248], ["Mo", "2i", 0.3484, 0.7616, 0.2527], ["C", "2i", 0.0888, 0.8505, 0.7444], ["C", "2i", 0.2939, 0.7509, 0.7535], ["O", "2i", 0.3166, 0.9532, 0.366], ["O", "2i", 0.4542, 0.1714, 0.887], ["F", "2i", 0.0847, 0.6188, 0.3819], ["F", "2i", 0.0777, 0.7491, 0.1128], ["F", "2i", 0.3202, 0.4965, 0.1536], ["F", "2i", 0.4442, 0.3233, 0.606]], "relaxed_in": "r²SCAN+U+rVV10 (U = 2.7 eV on Mo)", "starting_structure": "a measured one from the Crystallography Open Database"}, "ground_state": {"method": "r²SCAN+U+rVV10", "program": "our DFT code", "energy_above_hull_meV_per_atom": 95, "magnetic_order": "none"}, "run_times": {"this_property": ["Our DFT code, r²SCAN+U+rVV10 single point with density of states (42 atoms, 60 k-points, 560-point k-mesh for the density of states): 2.5 min on 16 vCPUs (Intel Xeon)."]}}